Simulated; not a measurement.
{"property": "how strain changes a hop's barrier", "host": "rutile SnO2", "formula": "SnO2", "defect": "Hf on a site of Sn paired with a vacancy of Sn", "symbol": "Hf_Sn–v_Sn", "method": "Plane-wave PAW DFT, in a supercell of 120 sites with one k-point away from Γ, Gaussian smearing of 0.01 eV and no symmetry, at 0 K and without vibrations, dispersion or spin–orbit coupling. The starts are the lowest form and the highest saddle of the lowest path for long-range travel that a search with elastic bands had found in r²SCAN, without strain and with an older build. That path keeps the vacancy within 4.7 Å of the guest. r²SCAN relaxed the atoms to 0.005 eV/Å without strain, and to 0.01 at each strain of the series. The saddle, to twice those forces, came from a minimum-mode search that tested its curvature and order once but not its ends, and was mostly followed by relaxations across that mode and our own Newton steps along it. HSE06 and PBEsol each moved the atoms again, without strain. Each method has its own lattice and elastic constants, and its cutoff's middle is 570 eV in r²SCAN, 510 eV in HSE06 and 510 eV in PBEsol. Each relaxed cell was searched for lower electronic states. A strained one starts from the unstrained structure and magnetic order, so another form may come lower under strain. Dipoles come from the stress less the perfect supercell's, averaged over the defect's own symmetry. Charged formation energies have Kumagai and Oba's correction, with r²SCAN's static permittivity and its slope in the strain. Their dipoles take the band edge's own slope, in place of the program's estimated offset. A barrier is a plain difference of energies.", "known_error": "This kind missed its check against measurements. The main methods missed five measured migration volumes, all small, by 93% of their mean size on average. Only one was in a host with a gap, germanium, where r²SCAN has the right sign but over twice the size. No saddle's anisotropy was checked. A migration volume can depend on the supercell's size, mostly in oxides and Ge. In r²SCAN a larger supercell changed 13 of 77 migration volumes by over 10% and 0.5 Å³, with a median of 19% among those. Ten of them were among the 32 in oxides, and two among the five in Ge.", "definitions": "Strain and stress are positive in tension. The conventional cell's a lies along x and its b in the plane of x and y, and tensors are listed as xx, yy, zz, yz, xz and xy. The elastic dipole is minus the formation energy's slope in the strain, with the atoms' chemical potentials fixed. The relaxation volume is that energy's slope in the pressure, where 1 Å³ is 6.24 meV/GPa. It's the crystal's change of volume at a fixed number of sites. An atom's listed neighbours are only its nearest, and may leave out bonds that are over about a tenth longer. So these volumes and the series leave out the new site that a vacancy's atom may take elsewhere, which its formation volume and enthalpy would include. A charged defect's values depend on where its electrons go, and have the Fermi level tied to the valence band's top unless they name the conduction band. Where a strain splits either edge, dipoles and slopes take its mean. The barrier is the saddle's energy over the lowest form's, which needn't lie beside it, and leaves out the defect's formation. The migration dipole is the saddle's less the mean over the lowest form's orientations, and a positive migration volume means that pressure raises the barrier. Under biaxial strain the crystal is a film on the named plane with a free face, and under uniaxial stress a bar along the named direction with free sides, both by linear elasticity. Slopes are for the printed orientation under each equivalent plane or direction. The series takes at each sign the one that lowers the energy most, as if the defect could turn, and does so for the form and the saddle separately, so it gives the easiest copy of this hop, which needn't be enough for long-range travel. The barrier's slopes hold only while a strain splits the lowest form's orientations by less than kT.", "notes": ["In the search its energy depended noticeably on the supercell's size.", "This charge needn't be the stable one at a given Fermi level.", "Without strain, one such path runs only along one line, or any equivalent one, and the search found none as low that spreads further."], "host_crystal": {"space_group": "P4_2/mnm", "a_b_c_Å": {"r²SCAN": [4.76, 4.76, 3.201], "HSE06": [4.755, 4.755, 3.188], "PBEsol": [4.769, 4.769, 3.212]}, "volume_per_atom_Å3": {"r²SCAN": 12.08, "HSE06": 12.01, "PBEsol": 12.18}, "bulk_modulus_GPa": {"r²SCAN": 203, "HSE06": 206, "PBEsol": 187}, "elastic_constants_in_r²SCAN_GPa": {"C11": 255, "C12": 174, "C13": 152, "C33": 437, "C44": 100, "C66": 205}, "band_gap_eV": {"r²SCAN": 1.78, "HSE06": 2.94, "PBEsol": 0.92}, "gap_under_pressure_meV_per_GPa": {"r²SCAN": 53.5, "HSE06": 55.0, "PBEsol": 53.6}}, "lowest_form": {"charge": -4, "net_spin_μB": 0, "structure_in_r²SCAN": {"point_group_within_0.1_Å": "mm2", "in_words": "One Hf has 2 O at 1.91 Å and 4 O at 2.11 to 2.23 Å, and lies 0.19 Å from a site of Sn, which in the perfect crystal has 6 neighbours at a mean 2.06 Å. A site of Sn, which in the perfect crystal has 6 neighbours at a mean 2.06 Å, is empty, with 6 O at 2.13 to 2.28 Å from its middle.", "nearest_atoms_Å": ["Hf 0.00 0.00 -1.51", "O -1.02 1.03 -0.26", "O 1.02 -1.03 -0.26", "O -1.50 -1.48 -1.71", "O 1.50 1.48 -1.71", "O 1.51 1.50 1.48", "O -1.51 -1.50 1.48", "O 0.98 -0.99 3.23", "O -0.98 0.99 3.23", "O 0.92 -0.93 -3.31", "O -0.92 0.93 -3.31"]}, "Bader_charges_and_volumes_in_r²SCAN": "Hf +2.69 e and 10.1 Å³; the perfect host's O -1.31 e and 13.2 Å³; the perfect host's Sn +2.63 e and 9.9 Å³", "elastic_dipole_eV": {"r²SCAN": [18.2, 18.2, 13.6, 0.0, 0.0, 0.2], "HSE06": [19.5, 19.5, 15.4, 0.0, 0.0, 0.4], "PBEsol": [16.1, 16.1, 12.0, 0.0, 0.0, 0.6]}, "relaxation_volume_Å3": {"r²SCAN": 13.7, "HSE06": 14.6, "PBEsol": 13.2}, "relaxation_volume_with_the_Fermi_level_at_the_conduction_band_Å3": {"r²SCAN": -20.6, "HSE06": -20.6, "PBEsol": -21.1}}, "saddle": {"charge": -4, "net_spin_μB": 0, "structure_in_r²SCAN": {"point_group_within_0.1_Å": "1", "in_words": "One Hf has 6 O at 1.91 to 2.21 Å, and lies 0.22 Å from a site of Sn, which in the perfect crystal has 6 neighbours at a mean 2.06 Å. One O has 1 Sn at 1.83 Å and 1 Hf at 1.97 Å, and lies 0.71 Å from a site of O, which in the perfect crystal has 3 neighbours at a mean 2.06 Å. One Sn lies between the sites, with 2 O at 1.83 to 1.93 Å and 1 O at 2.09 Å. A site of Sn, which in the perfect crystal has 6 neighbours at a mean 2.06 Å, is empty, with 4 O at 2.07 to 2.15 Å and 2 O at 2.34 to 2.41 Å from its middle. A site of Sn, which in the perfect crystal has 6 neighbours at a mean 2.06 Å, is empty, with 6 O at 1.95 to 2.30 Å from its middle. The host's other largest moves are O by 0.35 Å and O by 0.30 Å.", "nearest_atoms_Å": ["O 0.30 0.47 -0.47", "Sn 0.37 -0.95 0.69", "Hf -1.12 1.06 -1.68", "O -2.08 1.90 -0.26", "O 0.47 -2.58 1.72", "O 0.31 -2.24 -1.49", "O 2.22 -0.59 1.59", "O -2.18 -0.77 1.41", "O -1.95 1.88 -3.41", "O -2.42 -0.59 -1.69", "O 0.38 2.55 -1.76", "O 2.83 -3.04 -0.04", "O 0.55 2.41 1.52", "O -1.97 1.83 3.17", "O 0.03 -0.21 3.07", "O 2.49 -0.60 -1.73", "O -0.08 0.04 -3.34"]}, "Bader_charges_and_volumes_in_r²SCAN": "Hf +2.70 e and 9.8 Å³; O -1.19 e and 12.9 Å³; Sn +2.45 e and 12.4 Å³", "elastic_dipole_eV": {"r²SCAN": [14.2, 24.4, 11.6, -10.8, 5.9, -3.1], "HSE06": [17.8, 26.4, 14.5, -10.9, 6.4, -2.7], "PBEsol": [11.7, 21.3, 9.1, -9.8, 5.2, -3.2]}, "relaxation_volume_Å3": {"r²SCAN": 14.1, "HSE06": 16.2, "PBEsol": 13.1}, "relaxation_volume_with_the_Fermi_level_at_the_conduction_band_Å3": {"r²SCAN": -20.1, "HSE06": -19.0, "PBEsol": -21.2}}, "hop": {"largest_moves_between_its_ends": "Sn by (2.4, -2.4, -1.6) Å", "barrier_eV": {"r²SCAN": 3.53, "HSE06": 3.59, "PBEsol": 3.22}, "migration_dipole_eV": {"r²SCAN": [-3.8, 6.4, -1.8, -10.8, 5.9, -3.1], "HSE06": [-1.5, 7.1, -0.7, -10.9, 6.4, -2.7], "PBEsol": [-4.3, 5.4, -2.7, -9.8, 5.2, -3.2]}, "migration_volume_Å3": {"r²SCAN": 0.6, "HSE06": 1.7, "PBEsol": 0.0}, "slopes_of_the_barrier": {"meV_per_%_of_biaxial_strain": {"(0 0 1)": {"r²SCAN": -39, "HSE06": -61, "PBEsol": -30}}, "meV_per_%_of_strain_under_uniaxial_stress": {"[1 0 0]": {"r²SCAN": 74, "HSE06": 55, "PBEsol": 72}, "[0 1 0]": {"r²SCAN": -89, "HSE06": -81, "PBEsol": -84}}}, "classical_rates_with_an_assumed_prefactor_of_1e13_per_s": {"at_400_°C": {"log10_of_hops_per_s": {"r²SCAN": -13.4, "HSE06": -13.9, "PBEsol": -11.1}, "factor_at_1_GPa_of_pressure": {"r²SCAN": 0.94, "HSE06": 0.83, "PBEsol": 1.0}, "range_of_the_methods_in_decades": 2.8}}}, "agreement_of_the_methods": "Each of the defect's volumes and slopes has 3 methods. Of the 8 that aren't close to zero, they agree on every sign, and their range is a median 15% of the largest size.", "series_in_r²SCAN": {"hydrostatic_pressure": {"volume_change_%": [-1.5, 0.0, 1.5], "pressure_GPa": [3.18, 0.0, -2.92], "lowest_form": {"mean_distance_from_Hf_to_its_4_nearest_O_Å": [2.001, 2.011, 2.021], "mean_distance_from_an_empty_site_of_Sn_to_its_neighbours_Å": [2.177, 2.209, 2.24]}, "saddle": {"mean_distance_from_Hf_to_its_5_nearest_O_Å": [2.027, 2.033, 2.04], "mean_distance_from_an_empty_site_of_Sn_to_its_neighbours_less_any_that_has_left_its_site_Å": [2.15, 2.173, 2.197]}, "barrier_eV": [3.527, 3.533, 3.506]}, "biaxial_strain_on_(0 0 1)": {"strain_%": [-2.0, -1.0, 0.0, 1.0, 2.0], "stress_GPa": [-6.9, -3.34, 0.0, 3.11, 6.0], "volume_change_per_unit_strain": 1.31, "lowest_form": {"mean_distance_from_Hf_to_its_4_nearest_O_Å": [1.989, 2.0, 2.011, 2.023, 2.036], "mean_distance_from_an_empty_site_of_Sn_to_its_neighbours_Å": [2.161, 2.186, 2.209, 2.231, 2.252]}, "saddle": {"mean_distance_from_Hf_to_its_5_nearest_O_Å": [2.02, 2.026, 2.033, 2.041, 2.049], "mean_distance_from_an_empty_site_of_Sn_to_its_neighbours_less_any_that_has_left_its_site_Å": [2.143, 2.157, 2.173, 2.188, 2.202]}, "barrier_eV": [3.502, 3.545, 3.533, 3.472, 3.375]}, "uniaxial_stress_along_[1 0 0]_unless_another_is_named": {"strain_%": [-1.0, 0.0, 1.0], "stress_GPa": [-1.27, 0.0, 1.29], "volume_change_per_unit_strain": 0.26, "lowest_form": {"mean_distance_from_Hf_to_its_4_nearest_O_Å": [2.009, 2.011, 2.014], "mean_distance_from_an_empty_site_of_Sn_to_its_neighbours_Å": [2.204, 2.209, 2.214]}, "saddle": {"direction": ["[1 0 0]", null, "[0 1 0]"], "mean_distance_from_Hf_to_its_5_nearest_O_Å": [2.033, 2.033, 2.036], "mean_distance_from_an_empty_site_of_Sn_to_its_neighbours_less_any_that_has_left_its_site_Å": [2.17, 2.173, 2.175]}, "barrier_eV": [3.449, 3.533, 3.442]}}, "run_times": ["r²SCAN relaxation and search for lower states of the perfect supercell, in the DFT code (120 atoms): 69 s on 8 vCPUs (AMD EPYC).", "r²SCAN relaxation and search for lower states, in the DFT code (119 atoms): 197 s on 8 vCPUs (AMD EPYC 9755).", "r²SCAN relaxations and searches for lower states under strain of the perfect supercell, in the DFT code, 4 runs (120 atoms): 148 to 257 s each on 8 vCPUs (AMD EPYC, Intel Xeon).", "r²SCAN relaxations and searches for lower states under strain, in the DFT code (119 atoms): 1,428 s on 8 vCPUs (AMD EPYC 9755).", "r²SCAN saddle search and search for lower states, in the DFT code (119 atoms): 527 s on 8 vCPUs (AMD EPYC 9755).", "r²SCAN saddle searches and searches for lower states under strain, in the DFT code (119 atoms): 1,400 s on 8 vCPUs (AMD EPYC 9755).", "HSE06 relaxation and search for lower states of the perfect supercell, in the DFT code (120 atoms): 27 s on one H200.", "HSE06 relaxation and search for lower states, in the DFT code (119 atoms): 25 s on one H100.", "HSE06 saddle search and search for lower states, in the DFT code (119 atoms): 29 s on one H100.", "PBEsol relaxation and search for lower states of the perfect supercell, in the DFT code (120 atoms): 44 s on 8 vCPUs (AMD EPYC).", "PBEsol relaxation and search for lower states, in the DFT code (119 atoms): 108 s on 8 vCPUs (AMD EPYC 9755).", "PBEsol saddle search and search for lower states, in the DFT code (119 atoms): 95 s on 8 vCPUs (AMD EPYC 9755)."]}